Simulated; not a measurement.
{"formula": "Pa2PuO7", "space_group": "R-3m", "property": "magnetic ordering temperature, exchange couplings and magnons", "method": {"name": "r²SCAN fit to collinear orders' energies, with a classical Monte Carlo", "program": "The DFT code and UppASD 6.0.2", "known_error": "Our tests had too few crystals with such spins to give its error."}, "notes": ["These values belong to the calculated collinear order, which may well not be the real one, and another order would have others.", "The couplings are from the energies of collinear orders, with the relaxed crystal held. 14 runs were made, in cells of up to 40 atoms. The k-meshes have 18 to 49 points. The order's distortion, which is averaged out of the structure, is left out of these runs too. It lowers the calculated order, so the model can understate that order's stability and its ordering temperature.", "The Curie–Weiss temperature is much rougher than an ordering temperature, and can have the wrong sign where couplings compete.", "With the same couplings, quantum spins S would have mean-field and Curie–Weiss temperatures (S + 1)/S times as large as these classical ones.", "The remaining notes are on the crystal's structure and ground state.", "Few compounds of Pa have been made, so a missing competing phase is likelier than usual.", "A partly filled 5f shell has several states in r²SCAN, and a calculation can end in one that is up to 0.1 eV per atom above the lowest, with another gap and another ranking of the magnetic orders.", "r²SCAN puts the filled 5f levels of plutonium too high and the empty ones too low, so the real gap may be much wider than r²SCAN's, as it was by 1.5 to 2 eV in our tests of three dioxides.", "r²SCAN can choose the wrong magnetic order, or give one to a crystal that really has none."], "caution": "Some of these results are doubtful; see the notes after them.", "structure": {"cell": {"a": 3.86, "c": 31.298}, "sites": [["Pa", "6c", 0, 0, 0.4333], ["Pu", "3a", 0, 0, 0], ["O", "3b", 0, 0, 0.5], ["O", "6c", 0, 0, 0.0731], ["O", "6c", 0, 0, 0.2212], ["O", "6c", 0, 0, 0.3583]], "relaxed_in": "r²SCAN", "starting_structure": "a calculated one from the Alexandria database"}, "values": {"neel_temperature_K": null}, "ground_state": {"method": "r²SCAN", "program": "dft", "energy_above_hull_meV_per_atom": 3, "magnetic_order": "antiferromagnetic"}, "notes_on_the_results": {"notes": ["The fit is too poor for any of the figures below to be given as a value. Such a misfit comes from couplings of more than two spins, from orbitals that are filled differently in different orders, or from longer couplings than could be fitted.", "They are fitted to E = −Σ J e·e over pairs of unit vectors, so a positive J favours parallel spins. There are 4 couplings, out to 10.7 Å, which take in those of longer bonds. Of the couplings, 2 are too small to tell from none, and taken as none. The fit misses the energies by 27 meV per spin, where those energies span 250 meV per spin. The spins are Pu 4.0 μB, by the orders' net moments. Spin–orbit coupling is left out, and the functional describes the f moments of Pu badly, so what follows may be far from the truth.", "The chief couplings in meV, each with the first atom's number of such neighbours and how their spins lie: Pu–Pu +47.2 (6 at 3.86 Å, 67% opposed), −31.9 (6 at 7.72 Å, parallel).", "All of one atom's couplings add up to: Pu −286 meV. In such a sum each counts as positive where it favours this order. In the model, parallel spins lie 189 meV per spin below this order, with the structure held.", "Cooled in UppASD, the model ends in a spiral or canted state, 240 meV per spin below this order. In that state the Pu–Pu pairs at 3.86 Å that are opposed in this order have a mean cosine of +0.58, and the Pu–Pu pairs at 7.72 Å that are parallel in this order have a mean cosine of −0.24.", "In a classical Monte Carlo (UppASD) the cooled state orders at 199 K, against 770 K in mean field. That state isn't the collinear order that was calculated. In one direction its order has next to no stiffness, since its layers or chains are hardly coupled or since couplings cancel, and a lone layer or chain of such spins never quite orders. So the Monte Carlo's figure is only an estimate: the temperature at which the order spreads across the finite sample that was simulated, or across one of its layers. Whether and where the real crystal orders would depend on its anisotropy and on quantum fluctuations, which are left out. The Curie–Weiss temperature is +355 K for these classical spins.", "The remaining notes are on the crystal's structure and ground state.", "The ground state's moments on plutonium are the spins alone, without the orbital moments that spin–orbit coupling brings. The real moments on plutonium, and their order, may be quite different, or they may vanish.", "A distortion to a lower symmetry strains the crystal by up to 0.4% and shifts atoms by up to 0.02 Å, which is averaged out in the structure that is given."]}, "run_times": {"this_property": ["r²SCAN single point, 6 runs (20 atoms, spin-polarised): from 18 s (49 k-points) to 47 s (36 k-points) on 4 vCPUs (AMD EPYC), summing to 2.9 min.", "r²SCAN single point, 8 runs (40 atoms, spin-polarised): from 23 s (18 k-points) to 7.2 min (24 k-points) on 16 vCPUs, summing to 18 min.", "UppASD, classical Heisenberg Monte Carlo temperature scan with the model's ground state (2 spins and 12 couplings per cell, supercells of some thousands of spins): 50 s on 16 vCPUs (AMD EPYC).", "Together these used 5.2 vCPU-hours."]}}